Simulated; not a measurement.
{"formula": "MnGa3", "space_group": "P4_2/mnm", "property": "relaxed structure and formation energy", "method": {"name": "r²SCAN", "program": "dft", "known_error": "On magnetic metals in our tests, it missed measured formation enthalpies by 0.08 eV per atom and volumes by 2% on average. Its competing phases and elements may have used one too. Put on one zero, their energies agreed within 0.13 meV per atom in nine of ten, but about one magnetic run in fifty ended in another state."}, "notes": ["A learned potential took the relaxation's first steps, and DFT finished it. No distortion of lower symmetry was looked for, except any that an order of spins or orbitals brings, so the crystal may be unstable against one.", "The hull is built from a list of measured and predicted phases of these elements, in the same method. Most of those were relaxed by a learned potential and then loosely by DFT, which in a few left the potential's cell as it was.", "In our tests the cohesive energies of 22 transition metals missed by 0.4 eV per atom on average, and a compound carries its elements' errors in proportion.", "The states at the Fermi level are averaged over about 0.1 eV.", "A label such as Ga1 counts that element's sites, in the structure's order.", "The formation energy is relative to antiferromagnetic δ-Mn (lower in r²SCAN than its usual form) and α-Ga.", "r²SCAN can give a metal moments that are too large, or that the real one lacks, and can choose the wrong order."], "caution": "Some of these results are doubtful; see the notes after them.", "structure": {"cell": {"a": 6.276, "c": 6.739}, "sites": [["Mn", "4f", 0.1427, 0.1427, 0], ["Ga", "4c", 0, 0.5, 0], ["Ga", "8j", 0.3368, 0.3368, 0.2579]], "relaxed_in": "r²SCAN", "before_relaxation": {"source": "a calculated one, made by putting other elements into a structure from the Materials Project or the Crystallography Open Database and relaxing it with the learned potential PET-OMat", "space_group": "P4_2/mnm", "cell": {"a": 6.183, "c": 6.974}, "sites": [["Mn", "4f", 0.1379, 0.1379, 0], ["Ga", "4c", 0, 0.5, 0], ["Ga", "8j", 0.3349, 0.3349, 0.2514]]}}, "values": {"formation_energy_eV_per_atom": -0.09, "energy_above_hull_meV_per_atom": 66, "cohesive_energy_eV_per_atom": 3.03, "band_gap_eV": 0.0, "states_at_fermi_level_per_eV_per_atom": 0.14, "unenhanced_sommerfeld_coefficient_mJ_per_K2_per_mol_of_atoms": 0.32, "density_g_per_cm3": 6.61, "volume_Å3_per_atom": 16.59, "magnetic_order": "antiferromagnetic", "kind_of_order_is_decided_in_this_method": true, "net_moment_μB_per_formula_unit": 0.0, "dimensions_of_bonding": 3, "is_polar": false, "nearest_neighbours_Å": {"Mn–Ga": 2.41}, "neighbours": {"Mn": "8 Ga (2 at 2.41, 2 at 2.45 and 4 at 2.52 Å) and 1 Mn at 2.53 Å", "Ga1": "2 Mn at 2.41 Å (180° apart) and 8 Ga (4 at 2.86 and 4 at 2.92 Å)", "Ga2": "3 Mn (1 at 2.45 and 2 at 2.52 Å) and 5 Ga (2 at 2.86, 1 at 2.90 and 2 at 2.92 Å)"}, "lowest_mixture_of_other_formulas": [{"formula": "MnGa4", "space_group": "Im-3m", "share_of_atoms": 0.833, "formation_energy_eV_per_atom": -0.14, "structure_is_from": "the Materials Project"}, {"formula": "MnGa", "space_group": "P4/mmm", "share_of_atoms": 0.167, "formation_energy_eV_per_atom": -0.236, "structure_is_from": "the Materials Project"}], "energy_above_that_mixture_meV_per_atom": 66}, "notes_on_the_results": {"notes": ["Learned potentials relaxed some other structures of this formula and put them higher, and DFT didn't calculate them, so one may still be lower. The nearest is in space group I4/mmm, and is estimated to lie about 35 meV per atom higher.", "The relaxed crystal is itself among the listed phases, one built by analogy with a form of FeGa₃.", "It has no gap, as the valence and conduction bands overlap, by at least 0.37 eV."]}, "run_times": {"relaxation_and_ground_state": ["The learned potential PET-OMat, first guess at the structure, which DFT may not use (16 atoms): 9 s on 4 vCPUs (AMD EPYC).", "r²SCAN single point, 29 runs: from 9 s (16 atoms, 48 k-points, light settings) to 88 s (32 atoms, 4×4×4 k-mesh, spin-polarised, light settings) on 4 vCPUs, summing to 15 min.", "r²SCAN single point, 4 runs (spin-polarised, light settings): from 8 s (32 atoms, 54 k-points) to 22 s (32 atoms, 4×4×4 k-mesh) on 16 vCPUs (AMD EPYC), summing to 53 s.", "r²SCAN relaxation, 3 runs (16 atoms, spin-polarised): from 39 s (5×5×5 k-mesh, 6 steps) to 60 s (5×5×5 k-mesh, 5 steps) on 4 vCPUs (Intel Xeon), summing to 2.5 min.", "r²SCAN relaxation, 2 runs (spin-polarised): 11 s (16 atoms, 150 k-points, 3 steps) and 1.8 min (32 atoms, 75 k-points, 6 steps) on 16 vCPUs (AMD EPYC).", "r²SCAN single point (16 atoms, 48 k-points, spin-polarised, light settings): 10 min on 4 vCPUs (Intel Xeon Platinum 8259CL).", "r²SCAN single point with band energies (16 atoms, 320 k-points, bands at 144 k-points, spin-polarised): 85 s on 4 vCPUs (AMD EPYC 9R45).", "r²SCAN single point with band energies (16 atoms, 320 k-points, bands at 32 k-points, spin-polarised): 15 s on 16 vCPUs (AMD EPYC).", "r²SCAN single point with band energies (16 atoms, 320 k-points, bands at 17 k-points, spin-polarised): 4 s on one H100 GPU.", "Together these used 2.8 vCPU-hours and 4 s of an H100."]}}